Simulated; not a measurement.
{"formula": "HfFe2Al5", "space_group": "I4/mmm", "property": "plasma frequency and Fermi velocity", "method": {"name": "r²SCAN", "program": "The DFT code and BoltzTraP2 26.3.1", "known_error": "In our tests on 28 metals, its plasma frequencies missed the measured ones by 13% in the median and were mostly too high, most of all in the magnets Fe and FeSn, at 1.7 and 2.6 times the measured."}, "notes": ["BoltzTraP2 interpolated the bands from 387 irreducible k-points. The sums over the Fermi surface are at 300 K, without spin–orbit coupling. The plasma frequency is Drude's, unscreened. All electrons are taken to have one mean free path λ, which isn't calculated. Correlations that make electrons heavier are left out.", "These are the figures of the magnetic order that is given, and can change much with that order.", "The remaining notes are on the crystal's structure and ground state.", "r²SCAN puts the magnetic metals Cr, Fe and Co too low in energy beside many of their compounds, so one that has been made can seem unstable, most of all where that element is among its competing phases.", "r²SCAN can give a metal moments that are too large, or that the real one lacks, and can choose the wrong order."], "caution": "The crystal's structure or ground state is in some doubt; see the notes after the results.", "structure": {"cell": {"a": 3.922, "c": 15.332}, "sites": [["Hf", "2a", 0, 0, 0], ["Fe", "4e", 0, 0, 0.2456], ["Al", "2b", 0, 0, 0.5], ["Al", "8g", 0, 0.5, 0.1393]], "relaxed_in": "r²SCAN", "starting_structure": "a calculated one from the Alexandria database"}, "values": {"plasma_frequency_eV": 3.54, "rms_fermi_velocity_1e5_m_per_s": 3.76, "resistivity_times_mean_free_path_1e-16_ohm_m2": 19.8, "lowest_plasma_frequency_eV": 2.5, "highest_plasma_frequency_eV": 3.96, "resistivity_times_mean_free_path_along_best_axis_1e-16_ohm_m2": 16.6, "resistivity_times_mean_free_path_along_worst_axis_1e-16_ohm_m2": 32.4, "spin_polarisation_of_current_percent": 48}, "ground_state": {"method": "r²SCAN", "program": "dft", "energy_above_hull_meV_per_atom": 70, "magnetic_order": "ferromagnetic", "kind_of_order_is_decided_in_this_method": false}, "notes_on_the_results": {"notes": ["The plasma frequency is 3.96 eV in the ab plane and 2.50 along c, with a root mean square of 3.54.", "The resistivity times λ is 16.6 × 10⁻¹⁶ Ω m² in the ab plane and 32.4 along c, with a harmonic mean of 19.8.", "The mean plasma frequency is 3.04 eV for the majority spin and 1.81 eV for the minority spin, which add in squares. In these sums the two spins have 0.09 and 0.41 states per eV and atom, with root-mean-square velocities of 7.68 and 2.12 × 10⁵ m/s. With one relaxation time, the current's spin polarisation is 48%, in favour of the majority spin.", "The remaining notes are on the crystal's structure and ground state.", "The magnetic order is undecided, since the lowest states are too close to rank with confidence."]}, "run_times": {"this_property": ["r²SCAN single point with band energies, 5 runs (8 atoms, 1,152 k-points, spin-polarised): from 11 s (bands at 65 k-points) to 19 s (bands at 320 k-points) on 16 vCPUs (AMD EPYC), summing to 78 s.", "BoltzTraP2, band interpolation and Boltzmann transport, 3 runs (8 atoms, 10 bands): from 8 s (65 irreducible k-points) to 12 s (387 irreducible k-points) on 4 vCPUs (AMD EPYC), summing to 28 s.", "Together these used 23 vCPU-minutes."]}}